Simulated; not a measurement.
{"kind": "the pinning of a ferroelectric domain wall by a point defect", "material": "HfO₂", "phase": "the polar orthorhombic phase (Pca2₁), with its long axis a, its polar and spacer layers of oxygen stacked along b, and its polar axis c. Its non-polar parent is taken as the cubic fluorite", "condition": "on its own relaxed lattice", "wall": "180° wall on (010), with the tetragonal pattern reversed and the polar layers in register, which is locally Pbca", "domains": "B is A under the operation (a,b,−c) about a cation's site of the cubic fluorite. The tetragonal pattern is the oxygen columns' alternating shift along a.", "route": "As the wall moves, the threefold oxygens pass through the cations' plane, into the next tetrahedron along c. A layer that is half switched shears towards the monoclinic phase, and isn't counted as a form of this wall.", "defect": "Gd in place of Hf, with a charge of −1", "site": "at (0, 0, 0) of the non-polar parent's cell", "method": "Plane-wave PAW DFT at 0 K, with no applied field and no zero-point energy, in our DFT code, whose builds are named with the runs below. The main method is r²SCAN+rVV10, on whose forces the structures were relaxed. The periodic cell has 168 sites and two walls, and is 35 Å long. Its vectors are held at the clean cell's, midway through a step. The defect repeats every 7.3 Å along the wall, one to 53 Å², and every energy is for that area. A uniform background balances its charge, with no correction. Its images make a charged sheet, whose field can attract a wall that is more polarisable than a domain. One wall was put at 4 places, 5.0 Å apart. At each, the defect began on its own site, wherever the switching had carried that, and its diffusion wasn't searched. Deep in a domain the defect lies 11.3 Å or more from either wall. Each time DFT relaxed it, the learned potential PET-MAD then relaxed 11 shaken copies, and DFT tried the lowest other forms that it found, and those from the wall's other places, if any. PET-MAD also relaxed up to 10 starts each time with one nearby oxygen moved by about 1 Å. DFT tried up to three low forms from those, and any like forms from the other places, short of a hop, which lowered none of the structures. A wall's stated distance leaves out any slide or lean of under a fifth of a step. At its lowest place, the host's moves and any empty site count from a clean cell whose wall lies only about there, which can shift them by 0.1 Å or more. A climbing elastic band joins each place to the next. It began on the clean wall's path, and on another too where PET-MAD found a lower one from other orders of the moving rows. The values in r²SCAN, PBEsol, LDA and HSE06 are single points on the main method's structures, stretched to each one's own lattice, which tend to agree better than separate relaxations would. VASP 6.6.1 repeated the main method's points, with its own PAW potentials at 600 eV. Our DFT code's energies are on a shifted 2×2×1 k-mesh, at a cutoff of 540 eV (510 in HSE06). Its search for lower electronic states was on for each of those points, which were closed shells, without spin. Gd's 4f shell is held in the core, as in a 3+ ion.", "numerical_checks": "For 55 cases in AlN, GaN and ZnO, a cell of 1.5 or 2 times the area, with longer columns, changed 54 bindings by 0.012 eV on average (7% of their mean size, and 0.15 eV at most, though some under 0.04 eV rose by half or more), and one by 0.22 eV, or 46% (GaN's N vacancy with a charge of +3, which took another form in the wider cell). But the barrier through the defect, less the clean wall's, fell in 46 of the 47 that have one, on average by about 100% of its mean size, and in nine enough to change its sign. For three defects in PbTiO₃, at 2.25 times the area, those two changes were 27% and 87%. For six at HfO₂'s Pbca wall, at twice the area, they were 7% and 104%, and for a charged vacancy the second changed sign. At another of HfO₂'s (010) walls three bindings fell by 8 to 38%, most for a charged vacancy that had held the wall partway through a step. So barriers, and such bindings, hold only for the cell that is named. Other walls of fluorites, and the niobates, hadn't been compared so. In 16 cases VASP's bindings on the same structures differed by 4% on average. Three times as many shaken copies changed none of 15 defects in AlN, HfO₂ and PbTiO₃ by over 1 meV, but shakes can miss a lower form altogether. Only fluorites can have had such starts, and the method says if they did. ", "series": ["The 180° wall on (010), with the tetragonal pattern reversed and the polar layers in register, which is locally Pbca, moving so that the threefold oxygens pass through the cations' plane, into the next tetrahedron along c, in HfO₂, on its own relaxed lattice, with a defect at (0, 0, 0) of the non-polar parent's cell, in a supercell of 168 sites, changing the defect", "The 180° wall on (010), with the tetragonal pattern reversed and the polar layers in register, which is locally Pbca, moving so that the threefold oxygens pass through the cations' plane, into the next tetrahedron along c, in HfO₂, with Gd in place of Hf, with a charge of −1, at (0, 0, 0) of the non-polar parent's cell, changing the cell's width", "The 180° wall on (010), with the tetragonal pattern reversed and the polar layers in register, which is locally Pbca, moving so that the threefold oxygens pass through the cations' plane, into the next tetrahedron along c, with Gd in place of a cation, with a charge of −1, at (0, 0, 0) of the non-polar parent's cell, in a supercell of 168 sites, changing the crystal"], "lab_check": "No measured wall energy, barrier or binding energy was found for HfO₂ or ZrO₂, so these values are unchecked. Of the first twelve 180° walls calculated in Hf₀.₅Zr₀.₅O₂, the main method's lowest is the one that is locally Pbca, which is the one that has been imaged (PMC8814215). That is a weak test, since earlier calculations agree. A preprint's line scans find more La at two of HfO₂'s walls than in the domains (arXiv:2603.15041), and our mark, set beforehand, was that La paired with a vacancy binds by over 0.05 eV at more than half of the walls. It does so at four of the six that were calculated, one of them by only 0.07 eV, and the other two give no binding, since the vacancy hops. That too is weak, as it tests only a sign, and our rule for telling a hop was settled after those runs.", "frame": "The wall lies in the xy plane, with the domain A above it and B below, and a step moves it upwards, so that B grows. From the non-polar parent, A's cations are shifted against its anions towards +x, and B's towards −x, and at a 90° wall both towards +z as well. A row is a line of atoms along x.", "meanings": "The binding energy is how far the lowest of the wall's places lies below the defect deep in the domain that it prefers. It's about zero or negative for a defect that repels the wall. The highest climb is the largest rise from any place to a later one as the wall passes, where steps beyond those calculated are taken to have the clean barrier.", "binding_energy_eV": {"r²SCAN+rVV10": 0.052, "r²SCAN": 0.054, "PBEsol": 0.048, "LDA": 0.045, "HSE06": 0.054, "r²SCAN+rVV10 in VASP": 0.048}, "energy_deep_in_B_less_that_deep_in_A_eV": {"r²SCAN+rVV10": 0.0, "r²SCAN": 0.001, "PBEsol": 0.0, "LDA": 0.0, "HSE06": 0.001, "r²SCAN+rVV10 in VASP": 0.0}, "clean_wall's_barrier_eV": {"r²SCAN+rVV10": 0.826, "r²SCAN": 0.856, "PBEsol": 0.806, "LDA": 0.84, "HSE06": 0.93, "r²SCAN+rVV10 in VASP": 0.856}, "barrier_of_the_step_through_the_defect_upwards_and_downwards_eV": {"r²SCAN+rVV10": [0.937, 0.88], "r²SCAN": [0.985, 0.937], "PBEsol": [0.914, 0.862], "LDA": [0.923, 0.864], "HSE06": [1.055, 1.017], "r²SCAN+rVV10 in VASP": [0.971, 0.919]}, "highest_climb_to_pass_the_defect_upwards_and_downwards_eV": {"r²SCAN+rVV10": [0.965, 0.912], "r²SCAN": [0.99, 0.937], "PBEsol": [0.938, 0.89], "LDA": [0.977, 0.931], "HSE06": [1.06, 1.017], "r²SCAN+rVV10 in VASP": [0.99, 0.942]}, "agreement": "The methods agree on the sign of the defect's binding energy to the wall, and span 17% of the largest value. The methods agree on the sign of the barrier of the step through the defect, as the mean of its two directions, less the clean wall's, and span 49% of the largest value. The methods agree on the sign of the highest climb to pass the defect, in the harder direction, less the clean wall's barrier, and span 6% of the largest value.", "as_the_wall_passes": {"states": ["defect deep in A", "wall 8.8 Å below the defect", "top of band 1", "wall 3.8 Å below the defect", "top of band 2", "wall 1.2 Å above the defect", "top of band 3", "wall 6.3 Å above the defect", "defect deep in B"], "energies_eV": {"r²SCAN+rVV10": [0.0, -0.005, 0.766, -0.052, 0.885, 0.005, 0.913, 0.003, 0.0], "r²SCAN": [0.0, -0.005, 0.797, -0.054, 0.931, -0.006, 0.936, 0.003, 0.001], "PBEsol": [0.0, -0.004, 0.755, -0.048, 0.866, 0.004, 0.89, 0.002, 0.0], "LDA": [0.0, -0.004, 0.788, -0.045, 0.878, 0.014, 0.932, 0.003, 0.0], "HSE06": [0.0, -0.005, 0.873, -0.054, 1.002, -0.016, 1.006, 0.002, 0.001], "r²SCAN+rVV10 in VASP": [0.0, -0.005, 0.802, -0.048, 0.923, 0.005, 0.942, 0.003, 0.0]}}, "in_r²SCAN+rVV10": {"clean_wall_energy_mJ_per_m2": -39, "single_domain": {"lattice_Å": {"a": 5.231, "b": 5.018, "c": 5.043}, "change_of_polarisation_as_the_wall_passes_by_Berry_phases_µC_per_cm2": 136.1}, "deep_in_A": {"Gd in place of Hf": {"distances_to_the_nearest_counter_ions_Å": [2.17, 2.25, 2.29, 2.32, 2.33, 2.33, 2.37, 3.14], "Bader_charge": 2.2}, "furthest_move_of_a_host_atom": "O, by 0.22 Å"}, "deep_in_B": {"Gd in place of Hf": {"distances_to_the_nearest_counter_ions_Å": [2.17, 2.25, 2.29, 2.32, 2.33, 2.33, 2.37, 3.14], "Bader_charge": 2.2}, "furthest_move_of_a_host_atom": "O, by 0.22 Å"}, "at_the_lowest_of_the_wall's_places": {"Gd in place of Hf": {"distances_to_the_nearest_counter_ions_Å": [2.18, 2.25, 2.29, 2.33, 2.33, 2.34, 2.37, 3.19], "Bader_charge": 2.2}, "furthest_move_of_a_host_atom": "O, by 0.23 Å"}}, "from_the_last_filled_level_to_the_first_empty_one_on_the_k-mesh_deep_in_A_deep_in_B_and_at_the_lowest_place_eV": {"about": "The charged sheet bends the bands across this cell, which can narrow these by 1 eV or more, and in a squat cell its images can widen them. So they're neither the crystal's gap nor a lone defect's level.", "r²SCAN+rVV10": [4.65, 4.65, 4.69], "HSE06": [5.73, 5.73, 5.78], "with_the_walls_and_no_defect": {"r²SCAN+rVV10": 5.1, "HSE06": 6.25}}, "structure_in_r²SCAN+rVV10": {"about": "The atoms within 3.9 Å of the defect at the lowest of the wall's places, in Å from it.", "atoms": ["Gd 0.000 0.000 0.000", "O 0.714 -0.785 -1.907", "O -1.326 -1.445 1.097", "O 0.723 1.942 -0.964", "O 1.303 -1.575 1.112", "O -2.058 0.577 -0.930", "O 1.311 1.202 1.514", "O -1.321 1.297 1.479", "O -1.813 -2.019 -1.672", "O 3.144 0.546 -0.921", "Hf 2.524 2.323 0.061", "Hf -2.538 2.318 0.059", "Hf 2.518 -0.295 2.375", "Hf -2.535 -0.294 2.373", "O 0.583 -3.331 -0.887", "Hf -0.020 -2.591 2.389", "O 0.666 -0.801 3.378", "Hf -0.001 2.667 2.360", "Hf -2.522 -0.302 -2.654", "Hf 0.028 -2.549 -2.675", "Hf 2.562 -0.318 -2.667", "Hf 0.023 2.680 -2.657", "Hf 2.506 -2.913 0.059", "Hf -2.520 -2.908 0.061"]}, "run_times": ["r²SCAN+rVV10 relaxation of the unit cell in our DFT code, with starts or steps proposed by the learned potential PET-MAD, and its Berry phases (12 atoms): 73 s on 8 vCPUs (AMD EPYC).", "r²SCAN+rVV10 relaxations and elastic bands of a clean wall in our DFT code, with starts or steps proposed by the learned potential PET-MAD (84 atoms): 2,595 s on 8 vCPUs (AMD EPYC).", "r²SCAN+rVV10 single points in our DFT code, with a search for lower electronic states, 3 runs (84 to 168 atoms): 558 to 2,125 s each on 8 vCPUs (AMD EPYC).", "r²SCAN+rVV10 relaxations and elastic bands of the clean wall in the defect's cell, in our DFT code, with starts or steps proposed by the learned potential PET-MAD (168 atoms): 2,444 s on 16 vCPUs (AMD EPYC).", "r²SCAN+rVV10 relaxations of the defect with the wall at one place, in our DFT code, with starts or steps proposed by the learned potential PET-MAD, 6 runs (168 atoms): 273 to 346 s each on 8 vCPUs (AMD EPYC).", "r²SCAN+rVV10 relaxations in our DFT code, where the defect's forms at the wall's places differed, from each other's: 6 s on 8 vCPUs (AMD EPYC).", "a search by the learned potential PET-MAD for forms of the defect with one anion moved far, and r²SCAN+rVV10 relaxations in our DFT code of any low ones, 6 runs: 89 to 769 s each on 16 vCPUs (AMD EPYC, Intel Xeon).", "r²SCAN+rVV10 elastic bands of one step of the wall, in our DFT code, with starts or steps proposed by the learned potential PET-MAD, 3 runs (168 atoms): 1,448 to 2,089 s each on 8 vCPUs (AMD EPYC).", "r²SCAN relaxation of the unit cell in our DFT code, with starts or steps proposed by the learned potential PET-MAD, and its Berry phases (12 atoms): 61 s on 8 vCPUs (AMD EPYC).", "r²SCAN single points in our DFT code, with a search for lower electronic states, 2 runs (168 atoms): 1,211 to 2,628 s each on 8 vCPUs (AMD EPYC).", "PBEsol relaxation of the unit cell in our DFT code, with starts or steps proposed by the learned potential PET-MAD, and its Berry phases (12 atoms): 63 s on 8 vCPUs (AMD EPYC).", "PBEsol single points in our DFT code, with a search for lower electronic states, 2 runs (168 atoms): 417 to 1,891 s each on 8 vCPUs (AMD EPYC).", "LDA relaxation of the unit cell in our DFT code, with starts or steps proposed by the learned potential PET-MAD, and its Berry phases (12 atoms): 55 s on 8 vCPUs (AMD EPYC).", "LDA single points in our DFT code, with a search for lower electronic states, 2 runs (168 atoms): 275 to 1,619 s each on 8 vCPUs (AMD EPYC).", "HSE06 relaxation of the unit cell in our DFT code, with starts or steps proposed by the learned potential PET-MAD (12 atoms): 63 s on 8 vCPUs (AMD EPYC).", "HSE06 single points in our DFT code, with a search for lower electronic states, 2 runs (168 atoms): 107 to 204 s each on one H200."]}